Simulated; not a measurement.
{"formula": "Sc3AuGa3", "space_group": "Imm2", "property": "Mössbauer parameters", "of": {"nucleus": "197Au"}, "method": {"name": "r²SCAN", "program": "dft", "known_error": "Those of linear gold(I) were 11 to 38% too small, and those of square-planar gold(III) up to 1.9 mm/s off, most of all where the measured one is near zero. These runs use the DFT code's usual PAW data, as the ground state did."}, "notes": ["The hyperfine field rests on the calculated magnetic order, leaves out its orbital and dipolar parts, which can be as large, and isn't given as a value. It has hardly been tested at this nucleus, and may be several times off.", "Spin–orbit coupling is left out, which can move the gradients at and beside Au. In our tests it moved some heavy elements' by next to nothing, and Bi's in Bi₂Se₃ by over half.", "The gradients are those of the magnetic state, whose order, uneven filling of the orbitals or slight distortion can give a site a gradient or an asymmetry that the structure's symmetry forbids.", "The line was fitted to shifts from −1.47 to +2.45 mm/s, so one outside that range may be further off."], "caution": "The crystal's structure or ground state is in some doubt; see the notes after the results.", "structure": {"cell": {"a": 3.399, "b": 4.248, "c": 18.407}, "sites": [["Sc", "2a", 0, 0, 0], ["Sc", "2a", 0, 0, 0.3906], ["Sc", "2b", 0, 0.5, 0.1947], ["Au", "2b", 0, 0.5, 0.7635], ["Ga", "2a", 0, 0, 0.5492], ["Ga", "2a", 0, 0, 0.8451], ["Ga", "2b", 0, 0.5, 0.627]], "relaxed_in": "r²SCAN", "starting_structure": "a calculated one from the Alexandria database"}, "values": {"sites": {"Au": {"isomer_shift_mm_per_s": null, "quadrupole_splitting_mm_per_s": 3.75, "Vzz_1e21_V_per_m2": 35.3, "asymmetry": 0.09, "Vzz_axis": "along a", "contact_hyperfine_field_T": null}}}, "ground_state": {"method": "r²SCAN", "program": "dft", "energy_above_hull_meV_per_atom": 48, "magnetic_order": "ferromagnetic", "kind_of_order_is_decided_in_this_method": false}, "notes_on_the_results": {"notes": ["The parameters are for atoms at rest. Velocities are for the γ ray of 77.3 keV. The splitting has the sign of eQVzz, for the ground level's tabulated quadrupole moment Q of +547 mb (Stone, IAEA, INDC(NDS)-0833, 2021).", "At Au the isomer shift comes out as +4.80 mm/s.", "At Au the calculation gives a contact hyperfine field of +1.3 T, counted as positive along the crystal's net spin moment.", "By Löwdin's projections in the DFT code, Au's d orbitals hold 9.55 electrons, and dxy + dx²−y² − (dxz + dyz)/2 − dz² is −0.07, with z along the axis of Vzz. These counts move charge from anions to cations, so they compare only between sites with like neighbours, and to about 0.03 electron. A positive imbalance makes Vzz more positive, but uneven p orbitals, which aren't counted, often outweigh it.", "The isomer shift is against a source in Pt, from the density at the nucleus by a straight line that is fitted to the measured shifts of 12 sites. It misses those by nearly a fifth of their range, so the shift isn't given as a value.", "The remaining notes are on the crystal's structure and ground state.", "The magnetic order is undecided, since the lowest states are too close to rank with confidence. DFT often gives a metal weak moments that the real one lacks, so this one's may not be real."]}, "run_times": {"this_property": ["r²SCAN single point with electric field gradients (7 atoms, 3,125 k-points, spin-polarised): 2.8 min on 16 vCPUs (Intel Xeon).", "r²SCAN single point with electric field gradients on a coarser k-mesh as a check (7 atoms, 1,620 k-points, spin-polarised): 4.4 min on 4 vCPUs (Intel Xeon).", "r²SCAN single point (7 atoms, 640 k-points, spin-polarised): 54 s on 16 vCPUs (AMD EPYC).", "Together these used 76 vCPU-minutes."]}}